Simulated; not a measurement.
{"formula": "ScRhGa5", "space_group": "P4/mmm", "property": "plasma frequency and Fermi velocity", "method": {"name": "r²SCAN", "program": "The DFT code and BoltzTraP2 26.3.1", "known_error": "In our tests on 28 metals, its plasma frequencies missed the measured ones by 13% in the median and were mostly too high, most of all in the magnets Fe and FeSn, at 1.7 and 2.6 times the measured."}, "notes": ["BoltzTraP2 interpolated the bands from 405 irreducible k-points. The sums over the Fermi surface are at 300 K, without spin–orbit coupling. The plasma frequency is Drude's, unscreened. All electrons are taken to have one mean free path λ, which isn't calculated. Correlations that make electrons heavier are left out."], "structure": {"cell": {"a": 4.205, "c": 6.647}, "sites": [["Sc", "1a", 0, 0, 0], ["Rh", "1b", 0, 0, 0.5], ["Ga", "1c", 0.5, 0.5, 0], ["Ga", "4i", 0, 0.5, 0.2944]], "relaxed_in": "r²SCAN", "starting_structure": "a calculated one from the Open Quantum Materials Database"}, "values": {"plasma_frequency_eV": 5.26, "rms_fermi_velocity_1e5_m_per_s": 8.12, "resistivity_times_mean_free_path_1e-16_ohm_m2": 14.9, "lowest_plasma_frequency_eV": 4.48, "highest_plasma_frequency_eV": 5.61, "resistivity_times_mean_free_path_along_best_axis_1e-16_ohm_m2": 13.3, "resistivity_times_mean_free_path_along_worst_axis_1e-16_ohm_m2": 19.7}, "ground_state": {"method": "r²SCAN", "program": "dft", "energy_above_hull_meV_per_atom": 0, "magnetic_order": "none"}, "notes_on_the_results": {"notes": ["The plasma frequency is 5.61 eV in the ab plane and 4.48 along c, with a root mean square of 5.26. On their own k-mesh, these sums have 0.27 states per eV and atom at the Fermi level.", "The resistivity times λ is 13.3 × 10⁻¹⁶ Ω m² in the ab plane and 19.7 along c, with a harmonic mean of 14.9."]}, "run_times": {"this_property": ["r²SCAN single point with band energies, 2 runs (7 atoms, 384 k-points): 8 s (bands at 75 k-points) and 9 s (bands at 168 k-points) on 4 vCPUs (AMD EPYC).", "r²SCAN single point with band energies, 3 runs (7 atoms, 384 k-points): from 9 s to 11 s (both of those: bands at 320 k-points) on 16 vCPUs (AMD EPYC), summing to 29 s.", "BoltzTraP2, band interpolation and Boltzmann transport, 3 runs (7 atoms, 4 bands): from 10 s (75 irreducible k-points) to 12 s (405 irreducible k-points) on 4 vCPUs (Intel Xeon), summing to 32 s.", "Together these used 11 vCPU-minutes."]}}